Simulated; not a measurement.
{"formula": "NH4CaBr3", "space_group": "Pnma", "property": "spin–orbit splittings at the band edges", "method": {"name": "r²SCAN with spin–orbit coupling", "program": "dft", "known_error": "In our tests on 11 semiconductors with no atom heavier than tellurium, r²SCAN's split-off energies were typically 5% under the measured ones (in Carrier and Wei, arXiv:cond-mat/0403409), while its gaps are usually too narrow, and its spin splittings have had only one test against measurement (Sakano et al., arXiv:1205.3005)."}, "notes": ["The bands, and so the gap, were made self-consistent with spin–orbit coupling, with no atom moved.", "The crystal has an inversion, which with time reversal keeps every level twofold, so no band's spins are split.", "The remaining notes are on the crystal's structure and ground state.", "The gap in r²SCAN+rVV10 is typically 20 to 30% too narrow, by our tests."], "caution": "Some of these results are doubtful; see the notes after them.", "structure": {"cell": {"a": 9.617, "b": 4.318, "c": 15.563}, "sites": [["Ca", "4c", 0.1682, 0.25, 0.0584], ["N", "4c", 0.4404, 0.25, 0.8221], ["H", "4c", 0.0289, 0.25, 0.7145], ["H", "4c", 0.4678, 0.25, 0.8858], ["H", "8d", 0.1188, 0.5587, 0.3071], ["Br", "4c", 0.0225, 0.25, 0.8948], ["Br", "4c", 0.1618, 0.25, 0.4942], ["Br", "4c", 0.2832, 0.25, 0.2248]], "relaxed_in": "r²SCAN+rVV10", "starting_structure": "a calculated one from the Alexandria database"}, "values": {"r²SCAN_gap_without_the_coupling_eV": 4.97, "r²SCAN_gap_with_the_coupling_eV": 4.88, "valence_top_at": "Γ", "conduction_bottom_at": "Γ", "valence_spin_splitting_meV": 0, "valence_spin_splitting_coefficient_α_eV_Å": 0, "conduction_spin_splitting_meV": 0, "conduction_spin_splitting_coefficient_α_eV_Å": 0}, "ground_state": {"method": "r²SCAN+rVV10", "program": "dft", "energy_above_hull_meV_per_atom": 0, "magnetic_order": "none"}, "notes_on_the_results": {"notes": ["Without the coupling, the valence edge at Γ has three levels within 112 meV. With it, the second pair of levels there lies 89 meV lower than the first, and the third 153 meV lower. The closest fit to one threefold level has a split-off energy of 79 meV. That doesn't count as a value, since without the coupling another level lies only 69 meV beyond them, and may be among those pairs.", "Without the coupling, the conduction edge at Γ has three levels within 198 meV. With it, the second pair of levels there lies 82 meV higher than the first, and the third 197 meV higher. The closest fit to one threefold level has a split-off energy of under 1 meV. That doesn't count as a value, since unrelated levels can fit so small an energy by chance."]}, "run_times": {"this_property": ["r²SCAN single point (36 atoms, 16 k-points): 20 s on 4 vCPUs (Intel Xeon).", "r²SCAN single point (36 atoms, 60 k-points): 31 s on 16 vCPUs (Intel Xeon).", "r²SCAN single point with band energies (36 atoms, 16 k-points, bands at 45 k-points): 21 s on 16 vCPUs (Intel Xeon).", "r²SCAN single point with band energies (36 atoms, 16 k-points, bands at 4 k-points): 21 s on 4 vCPUs (Intel Xeon).", "r²SCAN+SOC single point with band energies (36 atoms, 16 k-points, with a search for the band edges over many further k-points): 31 s on 16 vCPUs (Intel Xeon).", "Together these used 25 vCPU-minutes."]}}